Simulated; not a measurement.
{"material": "amorphous SiO₂/largely crystalline HfO₂ with an oxide layer of 75% U and 25% Al", "family": "dipole layers between amorphous silica and largely crystalline hafnia", "design": {"dopant": "U", "codopant": "Al", "share": 25}, "added_cations_1e14_per_cm2": {"Al": 1.81, "U": 5.44}, "method": "Learned potentials made this structure. NEP89 quenched the two films, and PET-MAD relaxed them, and then, with every mass set to 25 u, melted the middle of the stack at 5000 K, held it at 3200 K for 4.5 ps, cooled it to 1400 K in 9 ps and then to 100 K, and relaxed it. r²SCAN at 500 eV (PAW, Γ point, dipole correction) then relaxed it for up to 12 steps, towards 0.12 eV/Å. Atoms tagged 0 stayed where the potentials put them, and those tagged 2 moved as one body. The undoped stacks' and crystalline oxides' values were calculated beforehand in the DFT code, with the same PAW files. A threshold shift is the vacuum step of a blank, which is the same stack with a layer of HfO₂, less this stack's.", "check_against_measurements": "This method missed its check: for six elements, differences between mean shifts were 0.32 V off, where 0.25 was allowed and predicting no change gives 0.44. That supports a large change's direction, and not its size. The other quantities are unchecked. Measured with Al alone, in other stacks: +40 mV for each 10¹⁴/cm² (Suarez-Segovia et al., IEEE Electron Device Letters), and +0.12 V for 0.56 nm of its oxide (Zheng et al., IEEE Transactions on Electron Devices, 2022). No measured shift was compared for U.", "limits": "There is no silicon channel, gate metal or fixed charge, and the layer was put at the interface by hand. The potentials have no explicit long-range electrostatics. PET-MAD's energies favour large dipoles more than r²SCAN's do, so it probably exaggerates differences between layers. The slab's free faces can set its gap. The melt's height is fixed by an assumed volume for each oxide, which the added thickness mostly repeats.", "note": "This is one small glass. Its step scatters from glass to glass by 0.6 to 1.2 V, depending on the layer, so only the mean of many is a prediction. A state's shares are as the DFT code divides it among the atoms, and another division would give other shares.", "zero_of_the_shifts": "The blank only adds HfO₂ to HfO₂, which should shift nothing, yet its vacuum step lies 0.26 ± 0.05 V from that of the stack with no layer, for an unknown cause. So the zero of these shifts is unsure by about that much, and those from the blank were mostly more negative than the measured ones. This layer's mean shift is negative from the blank and positive from the stack with no layer, so the calculation doesn't show which way it moves a threshold.", "threshold_shift_of_all_cells_V": {"mean": -0.113, "standard_error": 0.063, "cells": 118, "mean_from_the_stack_with_no_layer": 0.161}, "r2SCAN": {"vacuum_step_hafnia_less_silica_eV": -1.798, "slab_gap_eV": 1.609, "highest_filled_state_shares": {"O": 0.95, "Si": 0.03, "Hf": 0.0, "U": 0.02, "Al": 0.0}, "lowest_empty_state_shares": {"O": 0.09, "Si": 0.0, "Hf": 0.0, "U": 0.91, "Al": 0.0}, "threshold_shift_V": 0.743, "largest_force_left_eV_per_angstrom": 0.167, "dopants": {"Al": {"effective_coordination_number": 4.35, "oxygen_bond_angstrom": 1.8, "share_of_its_oxygens_on_Si": 0.22, "share_of_its_oxygens_on_Hf": 0.44}, "U": {"effective_coordination_number": 3.77, "oxygen_bond_angstrom": 1.967, "share_of_its_oxygens_on_Si": 0.0, "share_of_its_oxygens_on_Hf": 0.46}}, "Si_O_Si_bridges": 47, "oxygens_on_one_Si": 2, "O_O_bonds": 0}, "structure_from_the_learned_potentials": {"cell_angstrom": [10.5, 10.5, 30.0], "elements": "O Si O O O Si Si Si Si O O Si O O Si O O Si O O O Si O O O O O Si Si Si O O O O O Si O Si O Si O O O Si Si O O O Si Si O O Si O Si O O O O O O Si O O Si O O O O O O Si Hf O O Hf O Hf O Hf O O Hf O Hf O O O O O Hf Hf Hf O O Hf O O O Hf O Hf O Hf O O O O Hf Hf Hf Hf O Hf O O O Hf O O O O O Hf O Hf O O O O Hf O O O O Hf O O O O O Hf O O O U O O O O O Al O O O O O Al O U O O O U O O U O O U O O U", "tags": "00010110100001111010110111100011010001011100000110011110100001100101011122221121112222111111222122112222111122111222211221212211111221112122221111111111111111111111111111111", "positions_angstrom": [[9.705, 2.914, 5.204], [5.353, 4.503, 6.615], [2.316, 9.972, 5.729], [4.971, 4.062, 10.51], [0.91, 6.389, 7.545], [9.345, 6.212, 11.689], [5.18, 0.104, 11.723], [0.956, 6.766, 5.946], [1.797, 6.94, 11.826], [6.154, 0.969, 7.81], [7.594, 1.298, 5.642], [10.492, 2.656, 8.355], [0.578, 3.699, 7.259], [7.524, 8.536, 10.232], [4.546, 3.112, 11.915], [1.765, 6.916, 10.173], [2.126, 10.054, 10.083], [9.18, 1.547, 5.981], [5.326, 10.344, 10.121], [6.654, 5.392, 6.236], [9.175, 1.972, 11.738], [2.13, 9.98, 11.709], [1.204, 1.643, 8.732], [0.892, 0.442, 12.23], [7.551, 2.186, 15.652], [5.357, 1.697, 12.052], [8.957, 4.651, 11.88], [7.882, 5.614, 7.241], [3.874, 9.891, 6.266], [2.011, 6.292, 8.73], [3.224, 8.378, 18.836], [6.568, 6.084, 10.036], [5.508, 2.968, 6.098], [3.024, 6.251, 12.576], [10.183, 0.298, 5.631], [0.75, 9.684, 6.194], [4.953, 0.424, 5.563], [7.759, 7.088, 9.529], [9.308, 1.839, 7.579], [3.552, 3.479, 9.659], [10.062, 0.115, 10.003], [3.069, 2.95, 11.193], [0.666, 5.363, 5.122], [6.073, 1.426, 6.245], [3.725, 6.947, 6.428], [9.153, 5.271, 6.396], [5.13, 4.514, 8.236], [2.515, 4.632, 9.104], [8.802, 3.332, 10.903], [10.303, 4.247, 5.938], [4.221, 5.457, 5.97], [9.898, 3.359, 9.685], [0.94, 0.099, 9.138], [8.915, 9.878, 12.187], [6.386, 4.499, 9.526], [3.804, 10.355, 7.83], [7.247, 3.356, 10.453], [2.442, 7.147, 5.492], [4.506, 8.368, 6.191], [0.769, 9.697, 7.828], [0.193, 8.203, 5.728], [7.716, 8.859, 11.822], [6.322, 9.584, 12.318], [7.91, 7.113, 7.892], [4.909, 0.551, 8.779], [1.706, 8.51, 12.205], [7.689, 4.542, 8.462], [4.13, 2.061, 9.031], [3.37, 6.848, 8.024], [3.655, 10.281, 12.146], [9.208, 6.594, 10.121], [9.884, 0.522, 11.573], [0.917, 6.51, 24.439], [0.908, 2.508, 22.871], [0.916, 5.033, 23.055], [4.415, 1.256, 24.451], [0.009, 9.323, 16.829], [2.486, 10.295, 19.322], [2.666, 5.36, 24.871], [7.908, 2.224, 20.771], [7.998, 3.594, 19.273], [7.707, 1.016, 19.072], [6.164, 3.919, 23.345], [6.166, 0.108, 24.878], [0.913, 1.253, 24.451], [7.912, 10.287, 23.057], [1.084, 1.378, 18.955], [2.513, 6.422, 20.598], [2.691, 8.966, 21.207], [6.208, 3.586, 21.13], [6.17, 4.645, 19.342], [2.842, 4.748, 19.559], [7.915, 6.509, 24.442], [4.411, 7.757, 22.864], [0.915, 10.288, 23.05], [9.486, 5.104, 19.756], [2.663, 2.55, 24.826], [7.91, 2.509, 22.866], [0.554, 9.353, 19.615], [0.89, 2.393, 20.742], [6.167, 7.799, 24.819], [7.914, 1.258, 24.45], [4.416, 10.284, 23.062], [2.665, 3.918, 23.35], [9.683, 1.699, 17.395], [2.768, 9.605, 14.432], [4.53, 9.096, 16.255], [5.811, 6.624, 13.84], [6.164, 9.171, 23.347], [9.664, 9.174, 23.336], [6.35, 10.07, 19.631], [4.2, 4.046, 16.633], [0.179, 3.537, 15.843], [4.415, 6.504, 24.446], [2.658, 7.802, 24.816], [9.657, 2.554, 24.827], [7.91, 7.759, 22.857], [4.441, 2.045, 20.789], [3.973, 5.549, 15.398], [9.666, 5.364, 24.869], [4.414, 5.033, 23.056], [4.4, 3.356, 19.188], [9.665, 7.804, 24.806], [4.371, 7.724, 20.605], [4.411, 2.505, 22.866], [2.663, 9.17, 23.342], [5.936, 8.936, 21.232], [4.126, 5.805, 18.017], [2.308, 0.251, 17.205], [4.494, 0.407, 19.332], [0.994, 7.66, 20.656], [9.666, 0.11, 24.867], [6.165, 5.358, 24.87], [5.714, 8.192, 18.856], [7.605, 8.72, 14.752], [9.584, 0.154, 18.786], [2.66, 0.107, 24.87], [0.78, 0.943, 15.232], [7.914, 5.036, 23.054], [0.917, 7.758, 22.853], [6.162, 2.55, 24.82], [9.663, 3.921, 23.35], [4.938, 5.846, 20.374], [9.884, 6.584, 20.969], [2.595, 1.134, 20.911], [1.368, 2.244, 16.702], [0.337, 6.354, 12.257], [2.07, 7.522, 16.379], [7.627, 6.114, 19.259], [10.242, 6.909, 14.977], [7.918, 5.083, 15.164], [7.402, 7.564, 18.237], [6.174, 4.01, 17.305], [8.287, 7.34, 12.432], [9.692, 1.106, 20.659], [8.745, 7.253, 17.013], [9.393, 4.765, 17.592], [4.316, 5.68, 13.64], [3.23, 2.505, 15.841], [4.292, 7.523, 17.057], [0.851, 4.102, 19.611], [6.349, 6.999, 16.769], [4.68, 4.017, 13.197], [0.149, 6.642, 16.761], [6.228, 1.056, 21.109], [9.564, 3.652, 21.259], [8.384, 3.358, 16.689], [8.141, 9.108, 18.849], [0.525, 6.589, 18.66], [1.424, 9.52, 15.576], [2.376, 4.073, 17.601], [2.761, 3.596, 21.219], [7.562, 6.932, 14.865]]}, "structure_after_r2SCAN": {"cell_angstrom": [10.5, 10.5, 30.0], "elements": "O Si O O O Si Si Si Si O O Si O O Si O O Si O O O Si O O O O O Si Si Si O O O O O Si O Si O Si O O O Si Si O O O Si Si O O Si O Si O O O O O O Si O O Si O O O O O O Si Hf O O Hf O Hf O Hf O O Hf O Hf O O O O O Hf Hf Hf O O Hf O O O Hf O Hf O Hf O O O O Hf Hf Hf Hf O Hf O O O Hf O O O O O Hf O Hf O O O O Hf O O O O Hf O O O O O Hf O O O U O O O O O Al O O O O O Al O U O O O U O O U O O U O O U", "tags": "00010110100001111010110111100011010001011100000110011110100001100101011122221121112222111111222122112222111122111222211221212211111221112122221111111111111111111111111111111", "positions_angstrom": [[9.705, 2.914, 5.204], [5.353, 4.503, 6.615], [2.316, 9.972, 5.729], [4.941, 4.054, 10.518], [0.91, 6.389, 7.545], [9.171, 6.225, 11.73], [5.115, 0.118, 11.733], [0.956, 6.766, 5.946], [1.617, 6.944, 11.786], [6.154, 0.969, 7.81], [7.594, 1.298, 5.642], [10.492, 2.656, 8.355], [0.578, 3.699, 7.259], [7.434, 8.548, 10.212], [4.477, 3.1, 11.898], [1.629, 6.93, 10.145], [2.076, 10.037, 10.115], [9.18, 1.547, 5.981], [5.272, 10.351, 10.138], [6.654, 5.392, 6.236], [9.103, 1.94, 11.721], [2.081, 9.977, 11.742], [1.204, 1.643, 8.732], [0.802, 0.408, 12.224], [6.588, 2.214, 15.678], [5.312, 1.703, 12.055], [8.907, 4.634, 11.892], [7.882, 5.614, 7.241], [3.874, 9.891, 6.266], [2.011, 6.292, 8.73], [2.282, 8.394, 18.799], [6.502, 6.087, 10.008], [5.508, 2.968, 6.098], [2.738, 6.071, 12.479], [10.183, 0.298, 5.631], [0.75, 9.684, 6.194], [4.953, 0.424, 5.563], [7.69, 7.1, 9.514], [9.308, 1.839, 7.579], [3.542, 3.474, 9.638], [10.016, 0.113, 9.974], [3.026, 2.916, 11.145], [0.666, 5.363, 5.122], [6.073, 1.426, 6.245], [3.725, 6.947, 6.428], [9.153, 5.271, 6.396], [5.13, 4.514, 8.236], [2.515, 4.647, 9.107], [8.77, 3.319, 10.894], [10.303, 4.247, 5.938], [4.221, 5.457, 5.97], [9.889, 3.349, 9.695], [0.918, 0.098, 9.14], [8.863, 9.815, 12.158], [6.365, 4.496, 9.51], [3.804, 10.355, 7.83], [7.218, 3.352, 10.436], [2.442, 7.147, 5.492], [4.506, 8.368, 6.191], [0.769, 9.697, 7.828], [0.193, 8.203, 5.728], [7.611, 8.845, 11.804], [6.252, 9.597, 12.324], [7.91, 7.113, 7.892], [4.909, 0.551, 8.779], [1.728, 8.492, 12.264], [7.689, 4.542, 8.462], [4.13, 2.068, 9.002], [3.37, 6.848, 8.024], [3.602, 10.29, 12.188], [9.105, 6.6, 10.162], [9.809, 0.492, 11.541], [-0.117, 6.572, 24.414], [-0.125, 2.569, 22.846], [-0.117, 5.095, 23.03], [3.381, 1.318, 24.426], [-0.542, 8.921, 16.387], [1.503, 10.335, 19.314], [1.633, 5.421, 24.846], [6.871, 2.292, 20.763], [6.989, 3.643, 19.236], [6.703, 1.083, 19.077], [5.131, 3.981, 23.32], [5.133, 0.169, 24.852], [-0.12, 1.314, 24.426], [6.879, 10.348, 23.032], [0.087, 1.438, 18.948], [1.548, 6.476, 20.622], [1.678, 9.037, 21.16], [5.175, 3.642, 21.082], [5.154, 4.733, 19.31], [1.807, 4.843, 19.489], [6.882, 6.57, 24.416], [3.378, 7.818, 22.838], [-0.119, 10.35, 23.024], [8.477, 5.116, 19.704], [1.63, 2.611, 24.8], [6.876, 2.571, 22.84], [-0.434, 9.394, 19.529], [-0.093, 2.47, 20.73], [5.134, 7.86, 24.794], [6.88, 1.319, 24.424], [3.382, 10.346, 23.037], [1.631, 3.979, 23.324], [8.701, 1.653, 17.34], [2.252, 10.176, 14.397], [3.488, 9.223, 16.367], [5.257, 6.715, 13.785], [5.131, 9.232, 23.322], [8.63, 9.235, 23.31], [5.341, 10.129, 19.598], [3.27, 4.047, 16.658], [-0.826, 3.457, 15.787], [3.382, 6.565, 24.421], [1.625, 7.863, 24.791], [8.624, 2.615, 24.802], [6.877, 7.82, 22.831], [3.424, 2.119, 20.758], [3.364, 5.429, 15.322], [8.632, 5.426, 24.844], [3.38, 5.094, 23.031], [3.35, 3.422, 19.118], [8.632, 7.866, 24.781], [3.386, 7.766, 20.628], [3.378, 2.567, 22.841], [1.63, 9.232, 23.316], [4.927, 9.012, 21.202], [3.34, 5.788, 18.013], [1.313, 0.271, 17.208], [3.496, 0.471, 19.295], [0.026, 7.716, 20.614], [8.632, 0.171, 24.842], [5.132, 5.419, 24.844], [4.792, 8.22, 18.832], [7.184, 8.728, 14.754], [8.592, 0.26, 18.853], [1.627, 0.169, 24.845], [-0.05, 0.927, 15.183], [6.881, 5.098, 23.029], [-0.116, 7.82, 22.827], [5.128, 2.612, 24.795], [8.629, 3.983, 23.325], [3.982, 5.925, 20.398], [8.898, 6.667, 20.808], [1.592, 1.192, 20.892], [0.368, 2.231, 16.674], [0.132, 6.526, 12.302], [1.458, 7.427, 16.09], [6.649, 6.153, 19.158], [9.446, 6.516, 14.957], [7.011, 5.068, 15.236], [6.571, 7.626, 18.161], [5.249, 3.991, 17.307], [8.04, 7.307, 12.453], [8.686, 1.179, 20.674], [8.052, 7.216, 17.049], [8.535, 4.75, 17.593], [3.922, 5.56, 13.631], [2.258, 2.493, 15.926], [3.463, 7.574, 17.092], [-0.145, 4.153, 19.573], [5.562, 7.285, 16.657], [4.528, 3.971, 13.211], [-0.52, 6.575, 16.711], [5.201, 1.116, 21.085], [8.543, 3.719, 21.229], [7.404, 3.395, 16.706], [7.192, 9.191, 18.775], [-0.134, 6.675, 18.576], [0.928, 9.571, 15.394], [1.351, 4.306, 17.463], [1.749, 3.67, 21.165], [6.944, 6.961, 14.861]]}, "run_times": ["melt and quench of 2 cells with the learned potential PET-MAD, 64 runs (173 atoms): 2,999 to 6,741 s each on 4 vCPUs (AMD EPYC, Intel Xeon).", "r²SCAN relaxation, 126 runs (173 atoms): 633 to 6,068 s each on 16 vCPUs (AMD EPYC, Intel Xeon).", "HSE06 single point, 4 runs (173 atoms): 687 to 966 s each on 16 vCPUs (AMD EPYC, Intel Xeon)."]}